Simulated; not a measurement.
{"formula": "CuMnAm2O6", "space_group": "P2_1/c", "property": "plasma frequency and Fermi velocity", "method": {"name": "r²SCAN+U (U = 3 eV on Cu and 1.7 eV on Mn)", "program": "The DFT code and BoltzTraP2 26.3.1", "known_error": "In our tests on 28 metals, its plasma frequencies missed the measured ones by 13% in the median and were mostly too high, most of all in the magnets Fe and FeSn, at 1.7 and 2.6 times the measured."}, "notes": ["BoltzTraP2 interpolated the bands from 4908 irreducible k-points. The sums over the Fermi surface are at 300 K, without spin–orbit coupling. The plasma frequency is Drude's, unscreened. All electrons are taken to have one mean free path λ, which isn't calculated. Correlations that make electrons heavier are left out.", "In reality an actinide's 5f bands are much changed by spin–orbit coupling and by correlation, which are left out, so these figures are only a rough guide wherever those bands reach the Fermi level.", "These figures depend on the U, and this method can leave a real Mott insulator metallic.", "These are the figures of the magnetic order that is given, and can change much with that order.", "The remaining notes are on the crystal's structure and ground state.", "Nearly all the compounds of Am from which the hull is built are copies of like elements' compounds, so a missing competing phase is likelier than usual.", "A partly filled 5f shell has several states in r²SCAN, and a calculation can end in one that is up to 0.1 eV per atom above the lowest, with another gap and another ranking of the magnetic orders. In our tests against measurement, r²SCAN bound trivalent americium too weakly, by about 0.8 eV for each Am atom, and tetravalent by 0.4. So it can make americium divalent where it really isn't.", "The ground state's moments on americium are the spins alone, without the orbital moments that spin–orbit coupling brings. In trivalent americium, the usual kind, the orbital moment cancels the spin, so americium may really have no moment.", "r²SCAN puts the filled 5f levels of americium too high and the empty ones too low, which can close a gap, and then makes its magnetic order unreliable.", "r²SCAN+U can choose the wrong magnetic order, or give one to a crystal that really has none."], "caution": "Some of these results are doubtful; see the notes after them.", "structure": {"cell": {"a": 5.43, "b": 5.696, "c": 9.266, "beta": 125.99}, "sites": [["Cu", "2a", 0, 0, 0], ["Mn", "2d", 0.5, 0, 0.5], ["Am", "4e", 0.2468, 0.0544, 0.751], ["O", "4e", 0.1624, 0.1659, 0.4603], ["O", "4e", 0.2909, 0.7013, 0.4624], ["O", "4e", 0.3348, 0.0265, 0.2521]], "relaxed_in": "r²SCAN+U (U = 3 eV on Cu and 1.7 eV on Mn)", "starting_structure": "a guess, made by putting other elements into another crystal's structure, with its cell estimated from like compounds, by learned potentials and a fit to DFT's volumes"}, "values": {"plasma_frequency_eV": 0.53, "rms_fermi_velocity_1e5_m_per_s": 0.92, "resistivity_times_mean_free_path_1e-16_ohm_m2": 188, "lowest_plasma_frequency_eV": 0.36, "highest_plasma_frequency_eV": 0.76, "resistivity_times_mean_free_path_along_best_axis_1e-16_ohm_m2": 106, "resistivity_times_mean_free_path_along_worst_axis_1e-16_ohm_m2": 370, "spin_polarisation_of_current_percent": 100}, "ground_state": {"method": "r²SCAN+U", "program": "dft", "energy_above_hull_meV_per_atom": 99, "magnetic_order": "ferrimagnetic"}, "notes_on_the_results": {"notes": ["The plasma frequency is 0.76 eV at 10° from the normal to the ab plane, 0.38 along b and 0.36 at 10° from a, with a root mean square of 0.53.", "The resistivity times λ is 106 × 10⁻¹⁶ Ω m² at 9° from the normal to the ab plane, 266 along b and 370 at 9° from a, with a harmonic mean of 188.", "The mean plasma frequency is 0.53 eV for the majority spin and 0.00 eV for the minority spin, which add in squares. In these sums the two spins have 0.15 and 0.00 states per eV and atom. With one relaxation time, the current's spin polarisation is 100%, in favour of the majority spin.", "In this method it has few carriers, whose number rests on a slight overlap of the bands, so these figures are only rough.", "The remaining notes are on the crystal's structure and ground state.", "The crystal comes out as a metal with its U, which suits insulators: a U favours moments, and an order of charges or orbitals that would open a gap can be missed.", "Spin–orbit coupling takes the ground state's density of states at the Fermi level from 0.24 to 0.55 per eV per atom. So large a change may come from a sharp peak, and is then unreliable."]}, "run_times": {"this_property": ["r²SCAN+U single point with band energies, 27 runs (20 atoms, 392 k-points, spin-polarised): from 3.6 min (bands at 102 k-points) to 14 min (bands at 350 k-points) on 16 vCPUs (Intel Xeon), summing to 2.5 h.", "BoltzTraP2, band interpolation and Boltzmann transport, 4 runs (20 atoms, 13 bands): from 4 s (102 irreducible k-points) to 21 s (1,743 irreducible k-points) on 4 vCPUs (AMD EPYC), summing to 39 s.", "BoltzTraP2, band interpolation and Boltzmann transport (20 atoms, 13 bands, 4,908 irreducible k-points): 65 s on 32 vCPUs (AMD EPYC).", "Together these used 41 vCPU-hours."]}}